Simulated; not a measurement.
{"formula": "CaCrB3O7", "space_group": "Cmme", "property": "electronic permittivity and Born charges", "method": {"name": "HSE06 perturbation theory, with the ions held, on the structure from r²SCAN+U (U = 1 eV on Cr), in its magnetic order", "program": "dft", "known_error": "In our tests of HSE06 on 15 magnetic insulators, beside four in which it gave no value or didn't finish, the electronic permittivity was typically 6% from the measured one, and no crystal's mean error was much over 10%, except in two compounds of Eu, whose values were 20 and 51% too high."}, "notes": ["The indices and the reflectance, at normal incidence, hold well below the gap and above the vibrations, and the polarisability is by Clausius and Mossotti's relation. A single permittivity is a mean over directions, and the single index and the reflectance follow from the mean electronic permittivity. The principal indices are listed lowest first, and the birefringence is their spread.", "Tensors have x along a and y in the plane of a and b, and a Born tensor is that of the atom at its site's listed position, with a row for each direction of the field. An element's sites are numbered in the structure's order.", "The structure's stability wasn't tested in HSE06.", "The remaining notes are on the crystal's structure and ground state.", "In our tests on oxides, the gap in r²SCAN with a U missed measured ones by 0.5 eV on average, and was about as often too wide as too narrow.", "r²SCAN+U can choose the wrong magnetic order, or give one to a crystal that really has none."], "caution": "The crystal's structure or ground state is in some doubt; see the notes after the results.", "structure": {"cell": {"a": 7.925, "b": 11.839, "c": 4.483}, "sites": [["Ca", "4e", 0.25, 0.25, 0], ["Cr", "4c", 0, 0, 0], ["B", "4b", 0.25, 0, 0.5], ["B", "8m", 0, 0.1386, 0.4568], ["O", "4g", 0, 0.25, 0.3229], ["O", "8m", 0, 0.1373, 0.7671], ["O", "16o", 0.1476, 0.0742, 0.3075]], "relaxed_in": "r²SCAN+U (U = 1 eV on Cr)", "starting_structure": "a guess, made by putting other elements into another crystal's structure, and relaxing or resizing it with learned potentials"}, "values": {"electronic_permittivity": 3.36, "refractive_index": 1.83, "principal_refractive_indices": [1.773, 1.823, 1.898], "birefringence": 0.126, "reflectance_below_the_gap": 0.086, "electronic_polarisability_Å3_per_formula_unit": 11.0, "electronic_permittivity_tensor": [[3.14, 0, 0], [0, 3.32, 0], [0, 0, 3.6]], "born_charges_e": [{"site": "Ca", "mean": 2.59, "tensor": [[2.76, 0, -0.12], [0, 2.81, 0], [-0.18, 0, 2.21]]}, {"site": "Cr", "mean": 3.03, "tensor": [[2.25, 0, 0], [0, 2.77, -0.09], [0, 0.02, 4.06]]}, {"site": "B1", "mean": 2.47, "tensor": [[3.03, 0, 0], [0, 1.82, 0], [0, 0, 2.56]]}, {"site": "B2", "mean": 2.54, "tensor": [[1.95, 0, 0], [0, 2.79, -0.3], [0, 0.26, 2.88]]}, {"site": "O1", "mean": -1.96, "tensor": [[-1.26, 0, 0], [0, -3.0, 0], [0, 0, -1.61]]}, {"site": "O2", "mean": -1.91, "tensor": [[-1.26, 0, 0], [0, -1.9, 0.49], [0, 0.39, -2.57]]}, {"site": "O3", "mean": -1.85, "tensor": [[-2.04, 0.37, -0.3], [0.32, -1.54, -0.04], [-0.35, -0.09, -1.96]]}]}, "ground_state": {"method": "r²SCAN+U", "program": "dft", "energy_above_hull_meV_per_atom": 0, "magnetic_order": "ferromagnetic", "kind_of_order_is_decided_in_this_method": false}, "notes_on_the_results": {"notes": ["The remaining notes are on the crystal's structure and ground state.", "The magnetic order is undecided, since the lowest states are too close to rank with confidence.", "The gap depends on the order: in r²SCAN+U and on the same k-points, another state, with opposed spins and no net moment, has a gap that is 0.41 eV wider."]}, "run_times": {"this_property": ["HSE06 single point (24 atoms, 12 k-points, spin-polarised): 20 s on 16 vCPUs (AMD EPYC).", "HSE06 DFPT permittivity and Born charges with their ground state (24 atoms, 12 k-points, further k-points of its own for the field's response, spin-polarised): 3.0 min on 16 vCPUs (AMD EPYC).", "Together these used 53 vCPU-minutes."]}}